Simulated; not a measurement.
{"what": "Modifying a surface, as before an etch: added HCl, on Si(110), with one H on each top Si atom", "coverage": "3 HCl molecules in the cell, which is 2.4 per nm², or 1/2 for each (1×1) cell of the unreconstructed face", "series": "The coverage changes, through 1, 2, 3, 4 and 6 in the cell.", "method": "Plane-wave PAW DFT in our DFT code, with a smooth cutoff centred on 570 eV, a Γ-centred 3×3 mesh, a dipole correction, and Gaussian smearing of 0.02 eV, extrapolated to zero. Slabs and gases were relaxed in r²SCAN+rVV10. RPBE, rev-vdW-DF2 and HSE06 are single points on the r²SCAN+rVV10 structures and lattice, and of those only rev-vdW-DF2 has dispersion. The cell keeps the untreated lattice, so a modified layer can be strained. Energies have no zero-point, thermal or spin–orbit terms, and none is a barrier. Each slab's energy had a search for lower electronic states, spin-polarised ones included (a lighter one in HSE06). Each gas is the lowest of a few shapes, in each functional's own lowest spin, which needn't be the measured ground state.", "starting_surface": "H₂₄Si₆₀, over 125.4 Å². The slab was cut from the bulk crystal, with 5 atomic layers and an H-capped back. The lowest layer and its H are held.", "search": "Basin hopping with short anneals, on the learned potentials PET-MAD-XS and PET-MAD-S (1.6), which have no spin, tried 6,036 structures, with the added atoms on the surface, in its bonds and beneath it. From the lowest, 400 more were tried on another learned potential. In at least one round the lowest there didn't count, as part of its layer had come off or stood too high. The lowest structures on like materials and with other added elements were also tried here, first on a learned potential. The surface's own atoms could move, but none was added or lost. A structure didn't count if a molecule had come off (but for a hydride that hydrogen bonds hold), if two like added atoms had bonded, if one lay among the held atoms, or if it stood over 6 Å above the starting top. DFT calculated 20 of them and relaxed 17, with PET-MAD-S choosing the optimiser's steps. The lowest in this cell needn't be the real surface's form, nor one that it can reach.", "known_errors": "This kind's check against measurements passed for structures, and missed for energies and levels. In r²SCAN+rVV10, 25 bond lengths of adatoms on metals, Si and Ge were off by a mean 1.3% (0.03 Å), and the commonest site was right in all 30 layers, though for I on Ni(100) the lowest structure was a rebuilt one, and not the measured overlayer. It overbound H, O, Cl and I on metals by a mean 12% of the bond to the free atom (0.41 eV in 14 cases, against a mark of 8%), and by 28% in the four with a halogen. On those 14, rev-vdW-DF2 erred by 12% and RPBE by 5%. They take the lowest calculated coverage, which can be below the measured one. In r²SCAN+rVV10, eight changes of a work function, ionisation energy or electron affinity were off by a mean 38% (0.51 eV, against a mark of 25%), and 11 of 12 measured signs were right. The largest error was 87% (2.6 eV), for O on diamond, where the search found a rebuilt layer that the real surface needn't have. No binding energy was checked on a semiconductor. Against nine measured enthalpies of reactions among main-group gases, the bare electronic energies were off by a mean 2% (0.16 eV) in r²SCAN+rVV10, 8% in RPBE, 5% in rev-vdW-DF2 and 2% in HSE06. Against four of tungsten's fluorides, which also lack spin–orbit coupling, r²SCAN+rVV10 overbound by a mean 7% (0.9 eV). Removal energies haven't been checked against measurements, and aren't etch rates. They can jump by several eV between coverages, with how well the hole heals. Of about 1,600 whose remaining atoms another calculation also reached, a fifth were over 10% lower with the rest in its lowest known form. RPBE's removal energies can be far below the others'. In one test each on Si, TiN and HfO₂, relaxing the slabs in RPBE at its own volume raised them by 1, 5 and 19% (up to 0.65 eV), which closed under a fifth of that difference. A second search, twice as hard and from another seed, ended over 0.05 eV a cell above or below the first in 3 of 78 plain overlayers, and in 33 of 76 rebuilt layers. Those 33 differed by a median 3% of the mean reaction energy (0.04 eV), and four by over 10%. On the same structures and one k-point, VASP differed from our DFT code by a mean 0.7% in both 173 reaction energies (0.01 eV) and 100 removal energies (0.03 eV). Lower structures can still have been missed. A rebuilt layer's shift of levels depends on the structure that its search ended in, which all the methods share. In 76 such layers a second search moved it by a mean 22% (0.24 eV) in r²SCAN+rVV10, and by up to 2 eV, with a change of sign. It moved 78 plain overlayers' shifts by a mean 4%, and seven of those by 0.05 to 0.5 eV.", "lowest_structure_in_r²SCAN+rVV10": "Back bonds broken in the cell: 3. Added atoms that lie beneath a neighbour: 0. Atoms other than H, N, O, S and halogens that lie over 1.2 Å from the starting places that they best match: 2 Si (up to 4.9 Å; 2 lifted by over 1.5 Å, and at most 3.7). Still whole: 0 of the 3 HCl.", "reaction_energies_eV (negative is downhill)": [{"reaction": "HCl(g) → HCl(surface, split or whole)", "mean_from_the_starting_surface": {"r²SCAN+rVV10": -0.69, "RPBE": -0.39, "rev-vdW-DF2": -0.65, "HSE06": -0.52}, "methods_on_its_sign": "they agree", "mean_from_2_to_3_in_the_cell": {"r²SCAN+rVV10": -0.69, "RPBE": -0.63, "rev-vdW-DF2": -0.7, "HSE06": -0.59}}], "taking_off_an_atom": {"about": "The energy to take one atom of the surface into the gas, alone or with ligands from within 5 Å. PET-MAD-S ranked up to 12 unlike atoms that have enough within that reach, mostly with only their own and the nearest others, and DFT relaxed what the easiest of those left behind. That had no further search, so each value is an upper bound on its reaction's energy in this cell. A lone atom was taken from a modified site. Bonds and moves are net changes, since a like atom can drop into the hole. Only these products were tried.", "from_this_surface": [{"leaves_as": "SiHCl₂(g)", "its_unpaired_electrons_in_r²SCAN+rVV10": 1, "energy_eV": {"r²SCAN+rVV10": 3.19, "RPBE": 2.68, "rev-vdW-DF2": 3.21, "HSE06": 3.03}, "methods_on_the_sign": "they agree", "bonds_cut": {"Si–Si": 1}, "its_ligands": "It had 3 of its 3 ligands already.", "atoms_tried": 6, "largest_move_of_the_rest_Å": 0.38}, {"leaves_as": "SiCl₂(g)", "its_unpaired_electrons_in_r²SCAN+rVV10": 0, "energy_eV": {"r²SCAN+rVV10": 1.88, "RPBE": 1.16, "rev-vdW-DF2": 1.57, "HSE06": 1.55}, "methods_on_the_sign": "they agree", "bonds_cut": {"Si–Si": 1, "Si–H": 1}, "net_bonds_gained_by_the_rest": {"Si–H": 1}, "its_ligands": "It had 2 of its 2 ligands already.", "atoms_tried": 6, "largest_move_of_the_rest_Å": 1.96}], "from_the_starting_surface": [{"leaves_as": "SiH(g)", "its_unpaired_electrons_in_r²SCAN+rVV10": 1, "energy_eV": {"r²SCAN+rVV10": 6.34, "RPBE": 5.36, "rev-vdW-DF2": 5.85, "HSE06": 6.21}, "methods_on_the_sign": "they agree", "bonds_cut": {"Si–Si": 3}, "net_bonds_gained_by_the_rest": {"Si–Si": 2}, "its_ligands": "It had 1 of its 1 ligand already.", "atoms_tried": 2, "largest_move_of_the_rest_Å": 1.29, "doubts": ["Some of these results are doubtful; see the notes after them."], "notes_on_the_results": {"doubts": ["It has little or no gap in r²SCAN+rVV10, and the mesh was chosen for a slab with one."]}}]}, "the_modified_layer": {"about": "All in r²SCAN+rVV10, as means over each group. For the surface's own atoms, two numbers are the values before and after the modification. Bonds are judged by distance. A back bond joins two of the starting surface's atoms, other than H and terminal groups, and counts as broken once it's 25% longer or another atom has gone into it. ICOHP (more negative for a stronger covalent bond, and not a bond energy) and the bond order ICOBI come from our DFT code's own, still provisional projection, and compare only between bonds of the same elements. Bader's charges are left out where their basins are in doubt. Löwdin's depend on the projection, and show only trends.", "added_atoms": [{"atoms": "3 Cl, bonded to 1 Si", "height_over_those_Å": 0.66, "Bader_charge_e": -0.78, "Löwdin_charge_e": -0.24, "Cl–Si": {"length_Å": 2.069, "ICOHP_eV": -6.95, "ICOBI": 0.88}}, {"atoms": "3 H, bonded to 1 Si", "height_over_those_Å": 0.47, "Bader_charge_e": -0.67, "Löwdin_charge_e": -0.06, "H–Si": {"length_Å": 1.487, "ICOHP_eV": -6.08, "ICOBI": 0.94}}], "lowest_and_highest_added_atom_over_the_starting_top_Å": [-1.95, 2.68], "mean_distance_to_the_nearest_like_added_atom_Å": {"H": 2.22, "Cl": 3.72}, "the_surface's_atoms": [{"atoms": "1 Si, bonded to 1 Cl of the added atoms", "rise_Å": -0.02, "Bader_charge_e": [0.67, 0.53], "change_of_Löwdin_charge_e": 0.23, "back_bonds_an_atom": {"before": 3.0, "kept": 3.0}, "kept_back_bonds": {"to": "Si", "length_Å": [2.346, 2.344], "ICOHP_eV": [-5.56, -5.57], "ICOBI": [0.951, 0.919]}}, {"atoms": "1 lifted Si, bonded to 2 Cl of the added atoms", "rise_Å": 3.71, "Bader_charge_e": [0.67, null], "change_of_Löwdin_charge_e": 0.67, "back_bonds_an_atom": {"before": 3.0, "kept": 1.0, "broken": 2.0}, "kept_back_bonds": {"to": "Si", "length_Å": [2.344, 2.338], "ICOHP_eV": [-5.58, -5.58], "ICOBI": [0.953, 0.917]}}, {"atoms": "2 Si, bonded to 1 H of the added atoms", "rise_Å": 0.04, "Bader_charge_e": [0.33, 1.02], "change_of_Löwdin_charge_e": 0.12, "back_bonds_an_atom": {"before": 3.5, "kept": 2.5, "broken": 1.0}, "kept_back_bonds": {"to": "Si", "length_Å": [2.35, 2.345], "ICOHP_eV": [-5.54, -5.57], "ICOBI": [0.935, 0.947]}}, {"atoms": "1 lifted Si, bonded to 1 H of the added atoms", "rise_Å": 1.63, "Bader_charge_e": [0.67, 1.72], "change_of_Löwdin_charge_e": 0.09, "back_bonds_an_atom": {"before": 3.0, "kept": 2.0, "broken": 1.0}, "kept_back_bonds": {"to": "Si", "length_Å": [2.344, 2.343], "ICOHP_eV": [-5.58, -5.59], "ICOBI": [0.953, 0.941]}}], "broken_back_bonds_in_the_cell": 3}, "levels_eV": {"about": "The edges are the highest filled and lowest empty levels on the mesh, from the vacuum over the top face. The whole slab's are often states of its untreated back, so the upper half's take only levels with a third or more of their weight above about the starting slab's middle, and can jump by 1 eV or more as a level crosses that share. They are a thin slab's, which may be surface states, and aren't the bulk's ionisation energy or electron affinity.", "edges": {"r²SCAN+rVV10": {"before": {"whole_slab": [-4.82, -3.59], "upper_half": [-4.82, -3.59]}, "after": {"whole_slab": [-5.18, -3.88], "upper_half": [-5.18, -3.88]}}, "HSE06": {"before": {"whole_slab": [-5.05, -3.4], "upper_half": [-5.05, -3.4]}, "after": {"whole_slab": [-5.44, -3.72], "upper_half": [-5.44, -3.72]}}}, "rise_of_the_vacuum_level_over_the_held_atoms'_potential": {"r²SCAN+rVV10": 0.33, "RPBE": 0.33, "rev-vdW-DF2": 0.32, "HSE06": 0.35}}, "other_structures": {"others_that_r²SCAN+rVV10_relaxed_to_within_0.01_to_0.2_eV_a_cell": 4}, "structure": {"about": "Relaxed in r²SCAN+rVV10, in Cartesian Å, and without its 48 deepest atoms.", "cell": [[11.531, 0.0, 0.0], [0.0, 10.872, 0.0], [0.0, 0.0, 30.0]], "added": ["Cl 6.47 10.28 14.77", "Cl 8.08 2.34 14.67", "Cl 7.77 6.59 12.58", "H 10.42 0.56 12.28", "H 0.72 9.87 11.41", "H 11.51 0.54 10.14"], "others": ["H 9.10 10.78 15.78", "Si 8.32 0.30 14.59", "H 9.61 9.16 12.53", "Si 9.22 10.59 12.51", "H 5.74 3.28 12.13", "H 3.82 0.85 12.11", "H 5.67 8.65 12.10", "H 3.87 6.29 12.10", "H 11.52 6.31 12.09", "H 1.93 3.21 12.09", "H 9.60 3.20 12.08", "H 2.42 8.31 12.04", "H 6.79 1.33 11.87", "Si 7.44 0.25 11.07", "Si 2.03 9.31 11.01", "Si 5.73 9.53 10.90", "Si 3.79 10.86 10.89", "Si 0.00 5.43 10.89", "Si 5.76 4.09 10.88", "Si 1.93 4.09 10.88", "Si 3.85 5.44 10.88", "Si 9.62 4.07 10.87", "Si 7.70 5.40 10.86", "H 9.64 9.01 10.14", "Si 7.70 1.35 8.99", "Si 5.77 8.16 8.98", "Si 3.83 1.36 8.98", "Si 5.77 2.70 8.98", "Si 1.92 8.15 8.97", "Si 7.69 6.80 8.97", "Si 0.01 6.78 8.96", "Si 1.93 2.74 8.96", "Si 3.85 6.80 8.96", "Si 9.60 2.72 8.95", "Si 9.62 8.13 8.93", "Si 11.53 1.40 8.92"]}, "run_times": ["r²SCAN+rVV10 relaxation of the starting surface in our DFT code, with other functionals' single points (84 atoms): 344 s on 16 vCPUs (AMD EPYC).", "r²SCAN+rVV10 relaxations of a gas in our DFT code, with other functionals' single points, 4 runs (2 to 4 atoms): 291 to 682 s each on 8 vCPUs (AMD EPYC).", "relaxations with the treatment undone, on the learned potential PET-MAD-S (1.6): 24 s on 16 vCPUs (AMD EPYC 9755).", "r²SCAN+rVV10 relaxations of the surfaces that products leave behind, in our DFT code, with other functionals' single points, 2 runs (82 to 86 atoms): 886 to 2,239 s each on 16 vCPUs (AMD EPYC, Intel Xeon).", "HSE06 single points in our DFT code, from r²SCAN+rVV10's states, 2 runs (84 to 87 atoms): 1,144 to 2,794 s each on 32 vCPUs (AMD EPYC 9755, Intel Xeon).", "a look for atoms to remove, on the learned potential PET-MAD-S (1.6), 2 runs: 26 to 68 s each on 16 vCPUs (Intel Xeon).", "basin hopping on the learned potentials PET-MAD-XS and PET-MAD-S (1.6), 2 runs (90 atoms): 586 to 1,159 s each on 16 vCPUs (AMD EPYC, Intel Xeon).", "random changes to structures, with no calculation, 2 runs: 4 to 5 s each on 4 vCPUs (AMD EPYC).", "relaxations with a learned potential, and not DFT, 4 runs (90 atoms): 1 to 23 s each on one shared H100.", "r²SCAN+rVV10 relaxations of a coverage's candidates in our DFT code, with other functionals' single points (90 atoms): 3,754 s on 16 vCPUs (Intel Xeon)."]}